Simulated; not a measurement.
{"formula": "SrY2O4", "space_group": "Fd-3m", "property": "Seebeck coefficient against doping and temperature", "of": {"carriers": "electrons"}, "method": {"name": "Boltzmann equation at a constant relaxation time, on r²SCAN's bands with spin–orbit coupling", "program": "The DFT code and BoltzTraP2 26.3.1", "known_error": "In our only tests with gaps over 1 eV in r²SCAN, on three oxides and TiCoSb, whose gaps reach 2.2 eV, it fell short of all 14 measured coefficients, typically by a third."}, "notes": ["BoltzTraP2 interpolated the bands from 59 k-points that symmetry leaves distinct, and misses further points near the edges by about 3 meV.", "Each mass is that of one parabolic band with as many electrons and the same conductivity or Seebeck coefficient.", "While one sign of carrier conducts, the coefficient depends on how the relaxation time changes with energy, and not on its length. The second set of values has scattering in proportion to the density of states, which in doped crystals missed measurements by more, nearly always falling short, and sometimes had the wrong sign.", "Doping only moves the Fermi level in the static crystal's bands, which is crude at 10²¹ per cm³. Phonon drag and polarons are left out, and whether the crystal can be so doped or so heated isn't calculated.", "The remaining notes are on the crystal's structure and ground state.", "The gap in r²SCAN is typically 20 to 30% too narrow, by our tests."], "caution": "Some of these results are doubtful; see the notes after them.", "structure": {"origin_choice": 2, "cell": {"a": 9.78}, "sites": [["Sr", "8a", 0.125, 0.125, 0.125], ["Y", "16d", 0.5, 0.5, 0.5], ["O", "32e", 0.2669, 0.2669, 0.2669]], "relaxed_in": "r²SCAN", "starting_structure": "a calculated one from the Open Quantum Materials Database"}, "values": {"net_doping_per_cm3": [1e+18, 1e+19, 1e+20, 1e+21], "seebeck_coefficient_microvolt_per_K": {"300 K": [-396, -206, -65, -35], "600 K": [-488, -293, -125, -67], "900 K": [-554, -359, -183, -97]}, "seebeck_coefficient_with_scattering_by_density_of_states_microvolt_per_K": {"300 K": [-345, -162, -37, -8], "600 K": [-433, -239, -73, -5], "900 K": [-484, -287, -106, -9]}, "conductivity_over_relaxation_time_1e18_per_ohm_m_s": {"300 K": [0.058, 0.58, 5.3, 38], "600 K": [0.055, 0.55, 5.1, 38], "900 K": [0.052, 0.51, 4.8, 37]}, "fermi_level_above_the_conduction_band_bottom_eV": {"300 K": [-0.05, 0.02, 0.16, 0.49], "600 K": [-0.16, -0.04, 0.14, 0.48], "900 K": [-0.3, -0.12, 0.1, 0.46]}, "conductivity_mass_in_electron_masses": {"300 K": [0.48, 0.49, 0.53, 0.73], "600 K": [0.51, 0.51, 0.55, 0.75], "900 K": [0.55, 0.55, 0.58, 0.77]}, "seebeck_mass_in_electron_masses": {"300 K": [0.47, 0.47, 0.48, 1.2], "600 K": [0.48, 0.48, 0.51, 1.2], "900 K": [0.54, 0.54, 0.6, 1.2]}, "highest_power_factor_over_relaxation_time_1e10_W_per_m_K2_s": {"300 K": 4.8, "600 K": 17, "900 K": 34}, "doping_at_that_power_factor_per_cm3": {"300 K": 9e+20, "600 K": 1e+21, "900 K": 1e+21}, "seebeck_coefficient_at_that_power_factor_microvolt_per_K": {"300 K": -37, "600 K": -67, "900 K": -97}, "with_a_coefficient_of_at_least_100_microvolt_per_K": {"highest_power_factor_over_relaxation_time_1e10_W_per_m_K2_s": {"300 K": 2.8, "600 K": 8.4, "900 K": 33}, "doping_at_that_power_factor_per_cm3": {"300 K": 3e+19, "600 K": 2e+20, "900 K": 9e+20}, "seebeck_coefficient_at_that_power_factor_microvolt_per_K": {"300 K": -136, "600 K": -100, "900 K": -100}}, "gap_of_these_bands_eV": 4.34}, "ground_state": {"method": "r²SCAN", "program": "dft", "energy_above_hull_meV_per_atom": 26, "magnetic_order": "none"}, "notes_on_the_results": {"notes": ["The bands have a gap of 4.34 eV, against a gap of 4.34 eV without spin–orbit coupling.", "Within 0.3 eV of their bottom, the conduction bands have minima at Γ (one valley).", "The highest power factor is sought among the dopings of 10¹⁷ to 10²¹ per cm³ that give the coefficient the carriers' own sign, and leave the Fermi level within 0.5 eV of the gap. At 600 and 900 K it is still rising at one of those limits. At 300, 600 and 900 K its coefficient is under 100 μV/K in size, so the carriers' own conduction of heat would leave a poor thermoelectric.", "The remaining notes are on the crystal's structure and ground state.", "The crystal lies 26 meV per atom above another structure of this formula, a measured one (COD 2002282) in space group Pnma."]}, "run_times": {"this_property": ["r²SCAN+SOC single point with band energies, 3 runs (14 atoms, 4×4×4 k-mesh): from 9 s (bands at 7 k-points) to 23 s (bands at 76 k-points) on 16 vCPUs (AMD EPYC), summing to 42 s.", "BoltzTraP2, band interpolation and Boltzmann transport (14 atoms, 15 bands, 59 irreducible k-points): 7 s on 4 vCPUs (AMD EPYC).", "BoltzTraP2, band interpolation and search for valleys (14 atoms, 15 bands, 59 irreducible k-points): 3 s on 4 vCPUs (AMD EPYC).", "Together these used 12 vCPU-minutes."]}}